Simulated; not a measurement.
{"series": "Clean interfaces of amorphous SiO₂, by the electrode", "what_changes": "the electrode", "about": "These values are gathered from the members' own records, and the series may have further members that aren't given here. A pair of members is compared in the methods that have both. The methods disagree on it if two put it in opposite orders, each by more than any stated margin, and it's otherwise too close to tell if one is within that margin. Signs are counted likewise. A percentage is null where the mean size is within the margin. Agreement between methods doesn't show that they're right.", "quantities": [{"quantity": "the barrier for electrons, in eV", "methods_and_checks": ["Plane-wave PAW DFT, with waves that fade out about a cutoff of 510 eV and end at 561, a shifted 2×2×1 k-mesh and 0.2 eV of Gaussian smearing, extrapolated to none. The meta-GGA r²SCAN relaxed all the atoms. The screened hybrid HSE06, the meta-GGA LAK and the GGA PBEsol are single points on its structures. Each functional's last run had a search for lower electronic states, and a free spin unless a note says otherwise. A hybrid gives the oxide the widest gap of these, and is the least suited to the metal. The oxide's band edges are its bulk's in the same functional, lined up by the potential at its inner atoms. A glass's lie in the tails of its bands. A barrier comes from a straight line through the oxide's inner potentials, extended towards the metal, though in a glass they can bend. Against 10 measured barriers for electrons, in stacks with stoichiometric interfaces, HSE06 was 1.34 eV off on average (42% of their size), mostly too low. That failed our check, as it did no better between like cases than predicting no change. Against 8 measured barriers for electrons, in stacks with oxidised interfaces, HSE06 was 0.80 eV off on average (25% of their size), mostly too low. That failed our check, as it did no better between like cases than predicting no change. A defect's shift of the barrier had the measured sign in 9 of 9 cases in HSE06, as a median over sites, though 7 of those medians were under 0.1 eV. No formation energy or size of a shift was checked."], "members": [{"member": "Mo(110) with 1.8 more O per nm², interface 1", "HSE06": 3.04, "LAK": 2.46, "r²SCAN": 2.7, "PBEsol": 2.35}, {"member": "Mo(110) with 1.8 more O per nm², interface 2", "HSE06": 2.9, "LAK": 2.32, "r²SCAN": 2.56, "PBEsol": 2.23}, {"member": "Pt(111), interface 1", "note": "With a free spin HSE06 makes a false magnet of this electrode (0.54 μB on its average atom), so its values here have no spin. With a free spin LAK makes a false magnet of this electrode (0.50 μB on its average atom), so its values here have no spin. ", "HSE06": 3.89, "LAK": 3.2, "r²SCAN": 3.5, "PBEsol": 3.14}, {"member": "Pt(111), interface 2", "note": "With a free spin HSE06 makes a false magnet of this electrode (0.54 μB on its average atom), so its values here have no spin. With a free spin LAK makes a false magnet of this electrode (0.50 μB on its average atom), so its values here have no spin. ", "HSE06": 4.08, "LAK": 3.38, "r²SCAN": 3.69, "PBEsol": 3.34}, {"member": "Ru(0001) with 1.1 more O per nm², interface 1", "note": "With a free spin HSE06 makes a false magnet of this electrode (0.32 μB on its average atom), so its values here have no spin.", "HSE06": 3.34, "LAK": 2.76, "r²SCAN": 3.07, "PBEsol": 2.79}, {"member": "Ru(0001) with 1.1 more O per nm², interface 2", "note": "With a free spin HSE06 makes a false magnet of this electrode (0.32 μB on its average atom), so its values here have no spin.", "HSE06": 3.33, "LAK": 2.71, "r²SCAN": 2.99, "PBEsol": 2.64}, {"member": "TaN(001) with 4.0 more O per nm², interface 1", "HSE06": 3.34, "LAK": 2.73, "r²SCAN": 3.01, "PBEsol": 2.63}, {"member": "TaN(001) with 4.0 more O per nm², interface 2", "HSE06": 3.28, "LAK": 2.68, "r²SCAN": 2.95, "PBEsol": 2.58}, {"member": "TiN(001) with 1.7 more O per nm², interface 1", "HSE06": 2.65, "LAK": 2.2, "r²SCAN": 2.47, "PBEsol": 2.19}, {"member": "TiN(001) with 1.7 more O per nm², interface 2", "HSE06": 2.77, "LAK": 2.3, "r²SCAN": 2.58, "PBEsol": 2.3}, {"member": "W(110) with 1.8 more O per nm², interface 1", "HSE06": 2.82, "LAK": 2.27, "r²SCAN": 2.51, "PBEsol": 2.14}, {"member": "W(110) with 1.8 more O per nm², interface 2", "HSE06": 2.91, "LAK": 2.33, "r²SCAN": 2.57, "PBEsol": 2.19}], "agreement": {"margin": 0.05, "all methods": {"on_each_member's_sign": {"agree": 12, "disagree": 0}, "on_each_pair's_order": {"agree": 51, "disagree": 2, "too_close_to_tell": 13}}, "LAK against HSE06": {"on_each_member's_sign": {"agree": 12, "disagree": 0}, "on_each_pair's_order": {"agree": 56, "disagree": 0, "too_close_to_tell": 10}, "mean_difference": -0.584, "mean_absolute_difference_as_percent_of_the_mean_size": 18.3, "mean_absolute_difference_in_changes_between_members_as_percent_of_their_mean_size": 16.4}, "r²SCAN against HSE06": {"on_each_member's_sign": {"agree": 12, "disagree": 0}, "on_each_pair's_order": {"agree": 56, "disagree": 0, "too_close_to_tell": 10}, "mean_difference": -0.312, "mean_absolute_difference_as_percent_of_the_mean_size": 9.8, "mean_absolute_difference_in_changes_between_members_as_percent_of_their_mean_size": 14.4}, "PBEsol against HSE06": {"on_each_member's_sign": {"agree": 12, "disagree": 0}, "on_each_pair's_order": {"agree": 52, "disagree": 2, "too_close_to_tell": 12}, "mean_difference": -0.652, "mean_absolute_difference_as_percent_of_the_mean_size": 20.4, "mean_absolute_difference_in_changes_between_members_as_percent_of_their_mean_size": 21.3}}}, {"quantity": "the barrier for holes, in eV", "methods_and_checks": ["Plane-wave PAW DFT, with waves that fade out about a cutoff of 510 eV and end at 561, a shifted 2×2×1 k-mesh and 0.2 eV of Gaussian smearing, extrapolated to none. The meta-GGA r²SCAN relaxed all the atoms. The screened hybrid HSE06, the meta-GGA LAK and the GGA PBEsol are single points on its structures. Each functional's last run had a search for lower electronic states, and a free spin unless a note says otherwise. A hybrid gives the oxide the widest gap of these, and is the least suited to the metal. The oxide's band edges are its bulk's in the same functional, lined up by the potential at its inner atoms. A glass's lie in the tails of its bands. A barrier comes from a straight line through the oxide's inner potentials, extended towards the metal, though in a glass they can bend. Against 10 measured barriers for electrons, in stacks with stoichiometric interfaces, HSE06 was 1.34 eV off on average (42% of their size), mostly too low. That failed our check, as it did no better between like cases than predicting no change. Against 8 measured barriers for electrons, in stacks with oxidised interfaces, HSE06 was 0.80 eV off on average (25% of their size), mostly too low. That failed our check, as it did no better between like cases than predicting no change. A defect's shift of the barrier had the measured sign in 9 of 9 cases in HSE06, as a median over sites, though 7 of those medians were under 0.1 eV. No formation energy or size of a shift was checked."], "members": [{"member": "Mo(110) with 1.8 more O per nm², interface 1", "HSE06": 4.43, "LAK": 3.76, "r²SCAN": 3.66, "PBEsol": 3.28}, {"member": "Mo(110) with 1.8 more O per nm², interface 2", "HSE06": 4.58, "LAK": 3.9, "r²SCAN": 3.8, "PBEsol": 3.4}, {"member": "Pt(111), interface 1", "note": "With a free spin HSE06 makes a false magnet of this electrode (0.54 μB on its average atom), so its values here have no spin. With a free spin LAK makes a false magnet of this electrode (0.50 μB on its average atom), so its values here have no spin. ", "HSE06": 3.58, "LAK": 3.02, "r²SCAN": 2.86, "PBEsol": 2.49}, {"member": "Pt(111), interface 2", "note": "With a free spin HSE06 makes a false magnet of this electrode (0.54 μB on its average atom), so its values here have no spin. With a free spin LAK makes a false magnet of this electrode (0.50 μB on its average atom), so its values here have no spin. ", "HSE06": 3.39, "LAK": 2.84, "r²SCAN": 2.67, "PBEsol": 2.29}, {"member": "Ru(0001) with 1.1 more O per nm², interface 1", "note": "With a free spin HSE06 makes a false magnet of this electrode (0.32 μB on its average atom), so its values here have no spin.", "HSE06": 4.13, "LAK": 3.46, "r²SCAN": 3.29, "PBEsol": 2.84}, {"member": "Ru(0001) with 1.1 more O per nm², interface 2", "note": "With a free spin HSE06 makes a false magnet of this electrode (0.32 μB on its average atom), so its values here have no spin.", "HSE06": 4.14, "LAK": 3.51, "r²SCAN": 3.38, "PBEsol": 2.99}, {"member": "TaN(001) with 4.0 more O per nm², interface 1", "HSE06": 4.13, "LAK": 3.49, "r²SCAN": 3.36, "PBEsol": 3.0}, {"member": "TaN(001) with 4.0 more O per nm², interface 2", "HSE06": 4.19, "LAK": 3.54, "r²SCAN": 3.41, "PBEsol": 3.05}, {"member": "TiN(001) with 1.7 more O per nm², interface 1", "HSE06": 4.82, "LAK": 4.02, "r²SCAN": 3.89, "PBEsol": 3.44}, {"member": "TiN(001) with 1.7 more O per nm², interface 2", "HSE06": 4.7, "LAK": 3.92, "r²SCAN": 3.78, "PBEsol": 3.33}, {"member": "W(110) with 1.8 more O per nm², interface 1", "HSE06": 4.65, "LAK": 3.95, "r²SCAN": 3.85, "PBEsol": 3.49}, {"member": "W(110) with 1.8 more O per nm², interface 2", "HSE06": 4.56, "LAK": 3.88, "r²SCAN": 3.79, "PBEsol": 3.44}], "agreement": {"margin": 0.05, "all methods": {"on_each_member's_sign": {"agree": 12, "disagree": 0}, "on_each_pair's_order": {"agree": 51, "disagree": 2, "too_close_to_tell": 13}}, "LAK against HSE06": {"on_each_member's_sign": {"agree": 12, "disagree": 0}, "on_each_pair's_order": {"agree": 56, "disagree": 0, "too_close_to_tell": 10}, "mean_difference": -0.668, "mean_absolute_difference_as_percent_of_the_mean_size": 15.6, "mean_absolute_difference_in_changes_between_members_as_percent_of_their_mean_size": 16.6}, "r²SCAN against HSE06": {"on_each_member's_sign": {"agree": 12, "disagree": 0}, "on_each_pair's_order": {"agree": 55, "disagree": 0, "too_close_to_tell": 11}, "mean_difference": -0.797, "mean_absolute_difference_as_percent_of_the_mean_size": 18.6, "mean_absolute_difference_in_changes_between_members_as_percent_of_their_mean_size": 14.6}, "PBEsol against HSE06": {"on_each_member's_sign": {"agree": 12, "disagree": 0}, "on_each_pair's_order": {"agree": 52, "disagree": 2, "too_close_to_tell": 12}, "mean_difference": -1.19, "mean_absolute_difference_as_percent_of_the_mean_size": 27.8, "mean_absolute_difference_in_changes_between_members_as_percent_of_their_mean_size": 21.4}}}]}